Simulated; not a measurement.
{"molecule": "In(SiH3)2", "what": "The cross section and rate for the ionisation of bis(silyl)indium by electrons, with its polarisability, in the gas", "formula": "H6InSi2", "ligands": {"SiH3": "silyl"}, "about": "Each species is calculated as one molecule in vacuum, in its lowest form found. Molecules are chosen to fill series, and some have never been made.", "series": ["The ions of M(SiH3)2, in the gas", "The ions of InX2, in the gas", "The ions of InMe₂₋ₙ(SiH3)ₙ, in the gas", "The ions of In(SiH3)ₙ, in the gas"], "method": {"structure": "The lowest form found of the neutral, a doublet, from starts that the learned potential OrbMol-v2 proposed. It was relaxed in ωB97X-D3(BJ), in PySCF.", "cross_section": "The binary-encounter-Bethe (BEB) model of Kim and Rudd (Phys. Rev. A 50, 3954), a formula with no fitted constant, on the binding and kinetic energies of Hartree–Fock orbitals from PySCF 2.15.1. Those are in def2-TZVP. The level with the largest share (98%) of the orbital that ωB97X-D3(BJ)'s ion lacks is moved to ωB97M-V's vertical ionisation energy, as is any that lies above that, and the others keep Hartree–Fock's energies, which are often too deep. The rates depend strongly on those levels, so they're rougher than the peak. It's the total over all the ions that a collision gives, but leaves out excitation followed by autoionisation. Orbitals of like energies are listed together. Atoms beyond Ne have that basis uncontracted, and SBKJC core potentials, after Huo and Kim (Chem. Phys. Lett. 319, 576). Ionisation from those cores is left out.", "on_G₀W₀'s_levels": "The same sum, on ωB97X-D3(BJ)'s orbitals in that basis, with their binding energies from PySCF's G₀W₀ (density-fitted, by analytic continuation), and with no level moved. Each estimates a band of the photoelectron spectrum, without spin–orbit coupling, though beyond about 20 eV a real band often breaks up into satellites. Levels that DFT puts deeper than 40 eV only keep DFT's energies, and are marked so. A level's make-up is Löwdin's, in the free atoms' orbitals. Each spin has levels of its own, which only roughly stand for the ion's multiplets.", "dipole_and_polarisability": "ωB97M-V without its VV10 term, in PySCF, with all electrons in x2c-TZVPPall and diffuse functions. The polarisability is the electronic part alone, from the dipole in small static fields."}, "checks_against_measurements": ["On 13 measured peak cross sections of main-group molecules (etchants, CO2 and halides of Si, Ga, Ge and Sn), BEB on Hartree–Fock's levels is off by a mean of 1.54 Å² (20.6%), and it misses the limits that were set beforehand (20% in values, 50% in their differences, and 85% of those with the right sign). Its mean signed error is -9.8%, and its largest is 3.71 Å². Its differences between related molecules are 38% off, and 10 of the 11 that are clearly not zero have the right sign. On those 13, BEB on G₀W₀'s levels is off by 22.7%, and misses the limits too. On 7 more (alcohols, oxides of nitrogen and C2H2), which are too few to judge, the two are off by 12.5% and 20.6%, or 16.1% and 19.5% with a rough value for SiMe4.", "The rates, and the cross sections away from the peak, aren't checked.", "On 240 measured photoelectron bands up to 20 eV, of 50 small closed-shell molecules with no metal (matched in order), G₀W₀ is off by a mean of 0.24 eV (1.6%) and at most 1.0 eV, which passes the limit of 3% that was set beforehand. On 58 measured first bands of closed shells, many with heavy atoms, G₀W₀ is off by a mean of 0.15 eV (1.3%) and at most 0.5 eV, which passes the limit of 3% that was set beforehand. Radicals' aren't checked.", "On 16 measured polarisabilities (of hydrides, halides, three metallocenes and OsO4), ωB97M-V is off by a mean of 0.31 Å³ (3.6%), which passes the limit of 6% that was set beforehand, as do its trends. It had no case like this one, so this counts as unchecked."], "vertical_ionisation_energy_eV": {"ωB97M-V": 6.87, "PBE0-D3(BJ)": 6.89, "r²SCAN-D4": 6.97, "B2GP-PLYP-D3(BJ)": 6.84, "CCSD(T)": 6.88}, "Hartree–Fock_orbitals_[binding_eV,kinetic_eV,electrons]": [[7.2, 14.6, 1, "moved to the ionisation energy"], [8.9, 16.4, 1], [9.4, 16.4, 1], [12.4, 15.8, 1], [13.0, 14.4, 8], [13.5, 15.3, 1], [19.3, 9.5, 3], [19.6, 9.3, 1], [28.0, 122.1, 10], [97.5, 89.6, 6], [144.8, 59.8, 2]], "BEB_cross_section_Å²": {"8 eV": 0.291, "10 eV": 0.988, "12 eV": 1.85, "15 eV": 3.83, "20 eV": 7.1, "30 eV": 11.1, "50 eV": 13.5, "70 eV": 13.5, "100 eV": 12.6, "200 eV": 9.46, "500 eV": 5.43, "1000 eV": 3.28}, "its_peak": {"eV": 59, "Å²": 13.7}, "BEB_rate_coefficient_for_Maxwellian_electrons_m³_per_s": {"kT = 2 eV": {"value": 1.2e-15, "with_the_methods'_highest_and_lowest_ionisation_energies": [1.1e-15, 1.2e-15]}, "kT = 3 eV": {"value": 6.1e-15, "with_the_methods'_highest_and_lowest_ionisation_energies": [6e-15, 6.2e-15]}, "kT = 5 eV": {"value": 2.9e-14, "with_the_methods'_highest_and_lowest_ionisation_energies": [2.9e-14, 2.9e-14]}, "kT = 10 eV": {"value": 1.2e-13, "with_the_methods'_highest_and_lowest_ionisation_energies": [1.2e-13, 1.2e-13]}}, "on_G₀W₀'s_levels": {"G₀W₀_levels_[binding_eV,kinetic_eV,electrons,make-up]": [[7.0, 15.8, 1, "52% In 5p"], [8.8, 16.7, 1, "58% Si 3p, 21% In 5p"], [9.2, 16.8, 1, "59% Si 3p"], [12.3, 16.3, 1, "45% In 5s, 38% Si 3p"], [12.4, 14.4, 8, "57% H 1s, 39% Si 3p"], [12.9, 16.3, 1, "51% In 5s, 35% Si 3p"], [17.6, 9.8, 4, "49% Si 3s, 39% H 1s"], [24.3, 120.6, 9, "99% In 4d"], [24.6, 120.3, 1, "99% In 4d"], [85.2, 89.9, 6, "100% In 4p", "DFT's"], [128.4, 60.5, 2, "99% In 4s", "DFT's"]], "BEB_cross_section_Å²": {"8 eV": 0.227, "10 eV": 0.935, "12 eV": 1.79, "15 eV": 4.21, "20 eV": 7.82, "30 eV": 12.1, "50 eV": 14.7, "70 eV": 14.6, "100 eV": 13.6, "200 eV": 10.2, "500 eV": 5.85, "1000 eV": 3.53}, "its_peak": {"eV": 58, "Å²": 14.8}, "BEB_rate_coefficient_for_Maxwellian_electrons_m³_per_s": {"kT = 2 eV": 1.1e-15, "kT = 3 eV": 6.4e-15, "kT = 5 eV": 3.1e-14, "kT = 10 eV": 1.3e-13}, "agreement": "Its first level, at 7.03 eV, is 2% above ωB97M-V's vertical ionisation energy. Its peak is 8% above that on Hartree–Fock's levels, and its rate at kT = 3 eV is 4% above theirs."}, "in_ωB97M-V": {"dipole_moment_D": 0.48, "mean_polarisability_Å³": 17.8}, "atoms_in_ωB97X-D3(BJ)_Å": "In 0.000 0.000 0.000; Si 0.268 1.423 -2.123; H -0.922 2.251 -2.462; H 0.519 0.502 -3.266; H 1.438 2.333 -2.017; Si -2.255 -0.768 0.965; H -2.670 0.217 2.003; H -3.352 -0.859 -0.037; H -2.134 -2.093 1.627", "run_times": ["ωB97X-D3(BJ) relaxations of a neutral species, with its vibrations, and its single points in four functionals and with spin–orbit coupling, and its ions at that structure, its Hartree–Fock orbitals and its dipole in small fields, in PySCF (9 atoms): 491 s on 4 vCPUs (AMD EPYC).", "ωB97X-D3(BJ) single points of a neutral and its cation, with the neutral's Hartree–Fock orbitals and G0W0 levels, in PySCF (9 atoms): 38 s on 4 vCPUs (AMD EPYC)."]}